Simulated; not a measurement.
{"series": "A free film of Hf0.5Zr0.5O2, 6 layers of cations thick, with 4 in each, at its crystal's own lattice, doped with 1 × (1 Mg for Hf and 1 O vacancy) in the cell", "what_changes": "the phase and its face", "about": "These values are gathered from the members' own records, and the series may have further members that aren't given here. A pair of members is compared in the methods that have both. The methods disagree on it if two put it in opposite orders, each by more than any stated margin, and it's otherwise too close to tell if one is within that margin. Signs are counted likewise. A percentage is null where the mean size is within the margin. Agreement between methods doesn't show that they're right.", "quantities": [{"quantity": "the segregation energy from the middle to the top layer, in eV for each atom of the first-named dopant", "methods_and_checks": ["Single points, in VASP unless another code is named, on r²SCAN+rVV10 structures that the learned potential PET-MAD searched, at 0 K with static nuclei. One-shot HSE06 is HSE06's energy and levels on r²SCAN+rVV10's orbitals, without self-consistency. Each member is in the lowest form that was found to keep its phase and its dopants' depth, and their sites in those needn't be alike. r²SCAN+rVV10's segregation energies, against 4 estimated from annealed surfaces (Y in ZrO2 and Al2O3, Ca in MgO and Mg in Al2O3): 143% off on average (our mark is 50%), and 3 are too large in size; 4 of 4 have the right sign. This missed our marks. Their trends across dopants, and the solution energies, are unchecked. A search with twice the effort, from another seed, found a lower form, by over 0.05 eV a cell, in 3 of 35 of the dopants' depths that keep their phase. The largest gain was 1.05 eV a cell, or 70% of their mean solution energy."], "members": [{"member": "monoclinic (P2₁/c), (-111)", "note": "Its record lists doubts. With the dopants in the second layer, the O vacancy has ended at or partly at the top face, so the values there include its own segregation.", "r²SCAN+rVV10": -1.786, "r²SCAN": -1.665, "PBEsol": -1.625, "LDA": -1.781, "one-shot HSE06": -1.622}, {"member": "monoclinic (P2₁/c), (001)", "note": "Its record lists doubts.", "r²SCAN+rVV10": -1.49, "r²SCAN": -1.383, "PBEsol": -1.475, "LDA": -1.745, "one-shot HSE06": -1.391}, {"member": "polar orthorhombic (Pca2₁), (001), with 2 × (OH⁻ added on the polarisation's positive face and H⁺ added on its negative one)", "note": "Its record lists doubts. With the dopants in the middle, the bonds of a face's layer change by 0.50 Å, though the film passes our mark, so the values that count from it include that rearrangement. Its top is the polarisation's negative face.", "r²SCAN+rVV10": -0.974, "r²SCAN": -0.769, "PBEsol": -0.758, "LDA": -1.083, "one-shot HSE06": -0.748}, {"member": "polar orthorhombic (Pca2₁), (100)", "note": "Its record lists doubts. With the dopants in the middle, the bonds of a face's layer change by 0.32 Å, though the film passes our mark, so the values that count from it include that rearrangement.", "r²SCAN+rVV10": -1.37, "r²SCAN": -1.246, "PBEsol": -1.218, "LDA": -1.436, "one-shot HSE06": -1.26}, {"member": "tetragonal (P4₂/nmc), (101)", "note": "Its record lists doubts. With the dopants in the middle, the bonds of a face's layer change by 0.36 Å, though the film passes our mark, so the values that count from it include that rearrangement.", "r²SCAN+rVV10": -1.15, "r²SCAN": -1.078, "PBEsol": -1.035, "LDA": -1.151, "one-shot HSE06": -1.119}], "agreement": {"margin": 0.03, "all methods": {"on_each_member's_sign": {"agree": 5, "disagree": 0}, "on_each_pair's_order": {"agree": 10, "disagree": 0}}, "r²SCAN against r²SCAN+rVV10": {"on_each_member's_sign": {"agree": 5, "disagree": 0}, "on_each_pair's_order": {"agree": 10, "disagree": 0}, "mean_difference": 0.126, "mean_absolute_difference_as_percent_of_the_mean_size": 9.3, "mean_absolute_difference_in_changes_between_members_as_percent_of_their_mean_size": 14.4}, "PBEsol against r²SCAN+rVV10": {"on_each_member's_sign": {"agree": 5, "disagree": 0}, "on_each_pair's_order": {"agree": 10, "disagree": 0}, "mean_difference": 0.132, "mean_absolute_difference_as_percent_of_the_mean_size": 9.7, "mean_absolute_difference_in_changes_between_members_as_percent_of_their_mean_size": 22.8}, "LDA against r²SCAN+rVV10": {"on_each_member's_sign": {"agree": 5, "disagree": 0}, "on_each_pair's_order": {"agree": 10, "disagree": 0}, "mean_difference": -0.0852, "mean_absolute_difference_as_percent_of_the_mean_size": 6.4, "mean_absolute_difference_in_changes_between_members_as_percent_of_their_mean_size": 32.0}, "one-shot HSE06 against r²SCAN+rVV10": {"on_each_member's_sign": {"agree": 5, "disagree": 0}, "on_each_pair's_order": {"agree": 10, "disagree": 0}, "mean_difference": 0.126, "mean_absolute_difference_as_percent_of_the_mean_size": 9.3, "mean_absolute_difference_in_changes_between_members_as_percent_of_their_mean_size": 23.2}}}, {"quantity": "the segregation energy from the middle to the second layer, in eV for each atom of the first-named dopant", "methods_and_checks": ["Single points, in VASP unless another code is named, on r²SCAN+rVV10 structures that the learned potential PET-MAD searched, at 0 K with static nuclei. One-shot HSE06 is HSE06's energy and levels on r²SCAN+rVV10's orbitals, without self-consistency. Each member is in the lowest form that was found to keep its phase and its dopants' depth, and their sites in those needn't be alike. r²SCAN+rVV10's segregation energies, against 4 estimated from annealed surfaces (Y in ZrO2 and Al2O3, Ca in MgO and Mg in Al2O3): 143% off on average (our mark is 50%), and 3 are too large in size; 4 of 4 have the right sign. This missed our marks. Their trends across dopants, and the solution energies, are unchecked. A search with twice the effort, from another seed, found a lower form, by over 0.05 eV a cell, in 3 of 35 of the dopants' depths that keep their phase. The largest gain was 1.05 eV a cell, or 70% of their mean solution energy."], "members": [{"member": "monoclinic (P2₁/c), (-111)", "note": "Its record lists doubts. With the dopants in the second layer, the O vacancy has ended at or partly at the top face, so the values there include its own segregation.", "r²SCAN+rVV10": -0.729, "r²SCAN": -0.636, "PBEsol": -0.661, "LDA": -0.814, "one-shot HSE06": -0.641}, {"member": "monoclinic (P2₁/c), (001)", "note": "Its record lists doubts.", "r²SCAN+rVV10": -0.45, "r²SCAN": -0.485, "LDA": -0.64, "one-shot HSE06": -0.691}, {"member": "polar orthorhombic (Pca2₁), (100)", "note": "Its record lists doubts. With the dopants in the middle, the bonds of a face's layer change by 0.32 Å, though the film passes our mark, so the values that count from it include that rearrangement.", "r²SCAN+rVV10": -0.583, "r²SCAN": -0.564, "PBEsol": -0.61, "LDA": -0.721, "one-shot HSE06": -0.718}, {"member": "tetragonal (P4₂/nmc), (101)", "note": "Its record lists doubts. With the dopants in the middle, the bonds of a face's layer change by 0.36 Å, though the film passes our mark, so the values that count from it include that rearrangement.", "r²SCAN+rVV10": -1.104, "r²SCAN": -1.087, "PBEsol": -1.05, "LDA": -1.134, "one-shot HSE06": -1.126}]}, {"quantity": "the segregation energy from the second to the top layer, in eV for each atom of the first-named dopant", "methods_and_checks": ["Single points, in VASP unless another code is named, on r²SCAN+rVV10 structures that the learned potential PET-MAD searched, at 0 K with static nuclei. One-shot HSE06 is HSE06's energy and levels on r²SCAN+rVV10's orbitals, without self-consistency. Each member is in the lowest form that was found to keep its phase and its dopants' depth, and their sites in those needn't be alike. r²SCAN+rVV10's segregation energies, against 4 estimated from annealed surfaces (Y in ZrO2 and Al2O3, Ca in MgO and Mg in Al2O3): 143% off on average (our mark is 50%), and 3 are too large in size; 4 of 4 have the right sign. This missed our marks. Their trends across dopants, and the solution energies, are unchecked. A search with twice the effort, from another seed, found a lower form, by over 0.05 eV a cell, in 3 of 35 of the dopants' depths that keep their phase. The largest gain was 1.05 eV a cell, or 70% of their mean solution energy."], "members": [{"member": "monoclinic (P2₁/c), (-111)", "note": "Its record lists doubts. With the dopants in the second layer, the O vacancy has ended at or partly at the top face, so the values there include its own segregation.", "r²SCAN+rVV10": -1.056, "r²SCAN": -1.029, "PBEsol": -0.964, "LDA": -0.967, "one-shot HSE06": -0.981}, {"member": "monoclinic (P2₁/c), (001)", "note": "Its record lists doubts.", "r²SCAN+rVV10": -1.04, "r²SCAN": -0.898, "PBEsol": -0.885, "LDA": -1.105, "one-shot HSE06": -0.7}, {"member": "polar orthorhombic (Pca2₁), (100)", "note": "Its record lists doubts. With the dopants in the middle, the bonds of a face's layer change by 0.32 Å, though the film passes our mark, so the values that count from it include that rearrangement.", "r²SCAN+rVV10": -0.788, "r²SCAN": -0.682, "PBEsol": -0.608, "LDA": -0.715, "one-shot HSE06": -0.542}, {"member": "tetragonal (P4₂/nmc), (101)", "note": "Its record lists doubts. With the dopants in the middle, the bonds of a face's layer change by 0.36 Å, though the film passes our mark, so the values that count from it include that rearrangement.", "r²SCAN+rVV10": -0.046, "r²SCAN": 0.01, "PBEsol": 0.015, "LDA": -0.016, "one-shot HSE06": 0.007}], "agreement": {"margin": 0.03, "all methods": {"on_each_member's_sign": {"agree": 3, "disagree": 0, "too_close_to_tell": 1}, "on_each_pair's_order": {"agree": 5, "disagree": 1}}, "r²SCAN against r²SCAN+rVV10": {"on_each_member's_sign": {"agree": 3, "disagree": 0, "too_close_to_tell": 1}, "on_each_pair's_order": {"agree": 5, "disagree": 0, "too_close_to_tell": 1}, "mean_difference": 0.0828, "mean_absolute_difference_as_percent_of_the_mean_size": 11.3, "mean_absolute_difference_in_changes_between_members_as_percent_of_their_mean_size": 12.0}, "PBEsol against r²SCAN+rVV10": {"on_each_member's_sign": {"agree": 3, "disagree": 0, "too_close_to_tell": 1}, "on_each_pair's_order": {"agree": 5, "disagree": 0, "too_close_to_tell": 1}, "mean_difference": 0.122, "mean_absolute_difference_as_percent_of_the_mean_size": 16.7, "mean_absolute_difference_in_changes_between_members_as_percent_of_their_mean_size": 12.8}, "LDA against r²SCAN+rVV10": {"on_each_member's_sign": {"agree": 3, "disagree": 0, "too_close_to_tell": 1}, "on_each_pair's_order": {"agree": 5, "disagree": 0, "too_close_to_tell": 1}, "mean_difference": 0.0318, "mean_absolute_difference_as_percent_of_the_mean_size": 8.8, "mean_absolute_difference_in_changes_between_members_as_percent_of_their_mean_size": 15.4}, "one-shot HSE06 against r²SCAN+rVV10": {"on_each_member's_sign": {"agree": 3, "disagree": 0, "too_close_to_tell": 1}, "on_each_pair's_order": {"agree": 5, "disagree": 0, "too_close_to_tell": 1}, "mean_difference": 0.179, "mean_absolute_difference_as_percent_of_the_mean_size": 24.4, "mean_absolute_difference_in_changes_between_members_as_percent_of_their_mean_size": 31.4}}}, {"quantity": "the solution energy in the middle, against the dopants' and the host's own compounds, in eV for each atom of the first-named dopant", "methods_and_checks": ["Single points, in VASP unless another code is named, on r²SCAN+rVV10 structures that the learned potential PET-MAD searched, at 0 K with static nuclei. One-shot HSE06 is HSE06's energy and levels on r²SCAN+rVV10's orbitals, without self-consistency. Each member is in the lowest form that was found to keep its phase and its dopants' depth, and their sites in those needn't be alike. r²SCAN+rVV10's segregation energies, against 4 estimated from annealed surfaces (Y in ZrO2 and Al2O3, Ca in MgO and Mg in Al2O3): 143% off on average (our mark is 50%), and 3 are too large in size; 4 of 4 have the right sign. This missed our marks. Their trends across dopants, and the solution energies, are unchecked. A search with twice the effort, from another seed, found a lower form, by over 0.05 eV a cell, in 3 of 35 of the dopants' depths that keep their phase. The largest gain was 1.05 eV a cell, or 70% of their mean solution energy."], "members": [{"member": "monoclinic (P2₁/c), (-111)", "note": "Its record lists doubts. With the dopants in the second layer, the O vacancy has ended at or partly at the top face, so the values there include its own segregation.", "r²SCAN+rVV10": 2.109, "r²SCAN": 1.974, "PBEsol": 1.891, "LDA": 2.097, "one-shot HSE06": 1.883}, {"member": "monoclinic (P2₁/c), (001)", "note": "Its record lists doubts.", "r²SCAN+rVV10": 1.413, "r²SCAN": 1.374, "PBEsol": 1.309, "LDA": 1.423, "one-shot HSE06": 1.402}, {"member": "polar orthorhombic (Pca2₁), (001), with 2 × (OH⁻ added on the polarisation's positive face and H⁺ added on its negative one)", "note": "Its record lists doubts. With the dopants in the middle, the bonds of a face's layer change by 0.50 Å, though the film passes our mark, so the values that count from it include that rearrangement. Its top is the polarisation's negative face.", "r²SCAN+rVV10": 0.792, "r²SCAN": 0.586, "PBEsol": 0.51, "LDA": 0.809, "one-shot HSE06": 0.464}, {"member": "polar orthorhombic (Pca2₁), (100)", "note": "Its record lists doubts. With the dopants in the middle, the bonds of a face's layer change by 0.32 Å, though the film passes our mark, so the values that count from it include that rearrangement.", "r²SCAN+rVV10": 1.575, "r²SCAN": 1.453, "PBEsol": 1.299, "LDA": 1.429, "one-shot HSE06": 1.386}, {"member": "tetragonal (P4₂/nmc), (101)", "note": "Its record lists doubts. With the dopants in the middle, the bonds of a face's layer change by 0.36 Å, though the film passes our mark, so the values that count from it include that rearrangement.", "r²SCAN+rVV10": 1.276, "r²SCAN": 1.097, "PBEsol": 1.049, "LDA": 1.344, "one-shot HSE06": 1.008}], "agreement": {"margin": 0.03, "all methods": {"on_each_member's_sign": {"agree": 5, "disagree": 0}, "on_each_pair's_order": {"agree": 9, "disagree": 0, "too_close_to_tell": 1}}, "r²SCAN against r²SCAN+rVV10": {"on_each_member's_sign": {"agree": 5, "disagree": 0}, "on_each_pair's_order": {"agree": 10, "disagree": 0}, "mean_difference": -0.136, "mean_absolute_difference_as_percent_of_the_mean_size": 9.5, "mean_absolute_difference_in_changes_between_members_as_percent_of_their_mean_size": 13.3}, "PBEsol against r²SCAN+rVV10": {"on_each_member's_sign": {"agree": 5, "disagree": 0}, "on_each_pair's_order": {"agree": 9, "disagree": 0, "too_close_to_tell": 1}, "mean_difference": -0.221, "mean_absolute_difference_as_percent_of_the_mean_size": 15.5, "mean_absolute_difference_in_changes_between_members_as_percent_of_their_mean_size": 14.1}, "LDA against r²SCAN+rVV10": {"on_each_member's_sign": {"agree": 5, "disagree": 0}, "on_each_pair's_order": {"agree": 9, "disagree": 0, "too_close_to_tell": 1}, "mean_difference": -0.0126, "mean_absolute_difference_as_percent_of_the_mean_size": 3.5, "mean_absolute_difference_in_changes_between_members_as_percent_of_their_mean_size": 15.6}, "one-shot HSE06 against r²SCAN+rVV10": {"on_each_member's_sign": {"agree": 5, "disagree": 0}, "on_each_pair's_order": {"agree": 9, "disagree": 0, "too_close_to_tell": 1}, "mean_difference": -0.204, "mean_absolute_difference_as_percent_of_the_mean_size": 14.3, "mean_absolute_difference_in_changes_between_members_as_percent_of_their_mean_size": 24.3}}}, {"quantity": "the solution energy in the top layer, against the dopants' and the host's own compounds, in eV for each atom of the first-named dopant", "methods_and_checks": ["Single points, in VASP unless another code is named, on r²SCAN+rVV10 structures that the learned potential PET-MAD searched, at 0 K with static nuclei. One-shot HSE06 is HSE06's energy and levels on r²SCAN+rVV10's orbitals, without self-consistency. Each member is in the lowest form that was found to keep its phase and its dopants' depth, and their sites in those needn't be alike. r²SCAN+rVV10's segregation energies, against 4 estimated from annealed surfaces (Y in ZrO2 and Al2O3, Ca in MgO and Mg in Al2O3): 143% off on average (our mark is 50%), and 3 are too large in size; 4 of 4 have the right sign. This missed our marks. Their trends across dopants, and the solution energies, are unchecked. A search with twice the effort, from another seed, found a lower form, by over 0.05 eV a cell, in 3 of 35 of the dopants' depths that keep their phase. The largest gain was 1.05 eV a cell, or 70% of their mean solution energy."], "members": [{"member": "monoclinic (P2₁/c), (-111)", "note": "Its record lists doubts. With the dopants in the second layer, the O vacancy has ended at or partly at the top face, so the values there include its own segregation.", "r²SCAN+rVV10": 0.323, "r²SCAN": 0.309, "PBEsol": 0.266, "LDA": 0.316, "one-shot HSE06": 0.261}, {"member": "monoclinic (P2₁/c), (001)", "note": "Its record lists doubts.", "r²SCAN+rVV10": -0.077, "r²SCAN": -0.009, "PBEsol": -0.166, "LDA": -0.322, "one-shot HSE06": 0.012}, {"member": "polar orthorhombic (Pca2₁), (001), with 2 × (OH⁻ added on the polarisation's positive face and H⁺ added on its negative one)", "note": "Its record lists doubts. With the dopants in the middle, the bonds of a face's layer change by 0.50 Å, though the film passes our mark, so the values that count from it include that rearrangement. Its top is the polarisation's negative face.", "r²SCAN+rVV10": -0.183, "r²SCAN": -0.183, "PBEsol": -0.248, "LDA": -0.274, "one-shot HSE06": -0.284}, {"member": "polar orthorhombic (Pca2₁), (100)", "note": "Its record lists doubts. With the dopants in the middle, the bonds of a face's layer change by 0.32 Å, though the film passes our mark, so the values that count from it include that rearrangement.", "r²SCAN+rVV10": 0.204, "r²SCAN": 0.206, "PBEsol": 0.082, "LDA": -0.007, "one-shot HSE06": 0.126}, {"member": "tetragonal (P4₂/nmc), (101)", "note": "Its record lists doubts. With the dopants in the middle, the bonds of a face's layer change by 0.36 Å, though the film passes our mark, so the values that count from it include that rearrangement.", "r²SCAN+rVV10": 0.126, "r²SCAN": 0.019, "PBEsol": 0.013, "LDA": 0.193, "one-shot HSE06": -0.111}], "agreement": {"margin": 0.03, "all methods": {"on_each_member's_sign": {"agree": 2, "disagree": 1, "too_close_to_tell": 2}, "on_each_pair's_order": {"agree": 7, "disagree": 3}}, "r²SCAN against r²SCAN+rVV10": {"on_each_member's_sign": {"agree": 3, "disagree": 0, "too_close_to_tell": 2}, "on_each_pair's_order": {"agree": 9, "disagree": 0, "too_close_to_tell": 1}, "mean_difference": -0.0102, "mean_absolute_difference_as_percent_of_the_mean_size": 20.9, "mean_absolute_difference_in_changes_between_members_as_percent_of_their_mean_size": 28.3}, "PBEsol against r²SCAN+rVV10": {"on_each_member's_sign": {"agree": 4, "disagree": 0, "too_close_to_tell": 1}, "on_each_pair's_order": {"agree": 10, "disagree": 0}, "mean_difference": -0.0892, "mean_absolute_difference_as_percent_of_the_mean_size": 48.8, "mean_absolute_difference_in_changes_between_members_as_percent_of_their_mean_size": 13.8}, "LDA against r²SCAN+rVV10": {"on_each_member's_sign": {"agree": 4, "disagree": 0, "too_close_to_tell": 1}, "on_each_pair's_order": {"agree": 8, "disagree": 2}, "mean_difference": -0.0974, "mean_absolute_difference_as_percent_of_the_mean_size": 68.0, "mean_absolute_difference_in_changes_between_members_as_percent_of_their_mean_size": 64.0}, "one-shot HSE06 against r²SCAN+rVV10": {"on_each_member's_sign": {"agree": 3, "disagree": 1, "too_close_to_tell": 1}, "on_each_pair's_order": {"agree": 9, "disagree": 1}, "mean_difference": -0.0778, "mean_absolute_difference_as_percent_of_the_mean_size": 62.1, "mean_absolute_difference_in_changes_between_members_as_percent_of_their_mean_size": 53.4}}}, {"quantity": "the change in the top's vacuum level over the bottom's, with the dopants in the top layer, in eV", "methods_and_checks": [{"for": ["monoclinic (P2₁/c), (-111)", "monoclinic (P2₁/c), (001)", "polar orthorhombic (Pca2₁), (100)", "tetragonal (P4₂/nmc), (101)"], "about": "Single points, in VASP unless another code is named, on r²SCAN+rVV10 structures that the learned potential PET-MAD searched, at 0 K with static nuclei. One-shot HSE06 is HSE06's energy and levels on r²SCAN+rVV10's orbitals, without self-consistency. Each member is in the lowest form that was found to keep its phase and its dopants' depth, and their sites in those needn't be alike. It hasn't been checked against measurements. A search with twice the effort, from another seed, found a lower form, by over 0.05 eV a cell, in 3 of 35 of the dopants' depths that keep their phase. The largest gain was 1.05 eV a cell, or 70% of their mean solution energy. A doped film often has several nearly tied forms, and which is lowest can change the vacuum's step by 1 eV, or as much as its whole size."}, {"for": ["polar orthorhombic (Pca2₁), (001), with 2 × (OH⁻ added on the polarisation's positive face and H⁺ added on its negative one)"], "about": "Single points, in VASP unless another code is named, on r²SCAN+rVV10 structures that the learned potential PET-MAD searched, at 0 K with static nuclei. One-shot HSE06 is HSE06's energy and levels on r²SCAN+rVV10's orbitals, without self-consistency. Each member is in the lowest form that was found to keep its phase and its dopants' depth, and their sites in those needn't be alike. It hasn't been checked against measurements. A search with twice the effort, from another seed, found a lower form, by over 0.05 eV a cell, in 3 of 35 of the dopants' depths that keep their phase. The largest gain was 1.05 eV a cell, or 70% of their mean solution energy. With hydrogen on the faces, the levels depend on which of several nearly tied arrangements is lowest. In 33 of our first 94 watered films with several forms, those within 0.1 eV of each other differed by over 0.5 eV in the vacuum's step, and by up to 1.9 eV, or 30% of an ionisation energy. A doped film often has several nearly tied forms, and which is lowest can change the vacuum's step by 1 eV, or as much as its whole size."}], "members": [{"member": "monoclinic (P2₁/c), (-111)", "note": "Its record lists doubts. With the dopants in the second layer, the O vacancy has ended at or partly at the top face, so the values there include its own segregation.", "r²SCAN+rVV10": -0.25, "r²SCAN": -0.25, "PBEsol": -0.25, "LDA": -0.26}, {"member": "monoclinic (P2₁/c), (001)", "note": "Its record lists doubts. "}, {"member": "polar orthorhombic (Pca2₁), (001), with 2 × (OH⁻ added on the polarisation's positive face and H⁺ added on its negative one)", "note": "Its record lists doubts. With the dopants in the middle, the bonds of a face's layer change by 0.50 Å, though the film passes our mark, so the values that count from it include that rearrangement. Its top is the polarisation's negative face.", "r²SCAN+rVV10": -0.04, "r²SCAN": -0.04, "PBEsol": -0.06, "LDA": -0.06}, {"member": "polar orthorhombic (Pca2₁), (100)", "note": "Its record lists doubts. With the dopants in the middle, the bonds of a face's layer change by 0.32 Å, though the film passes our mark, so the values that count from it include that rearrangement.", "r²SCAN+rVV10": -0.08, "r²SCAN": -0.08, "PBEsol": -0.1, "LDA": -0.09}, {"member": "tetragonal (P4₂/nmc), (101)", "note": "Its record lists doubts. With the dopants in the middle, the bonds of a face's layer change by 0.36 Å, though the film passes our mark, so the values that count from it include that rearrangement.", "r²SCAN+rVV10": -0.2, "r²SCAN": -0.19, "PBEsol": -0.22, "LDA": -0.23}]}]}